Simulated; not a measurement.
{"formula": "MnCoPtZn", "space_group": "F-43m", "property": "Bader charges", "method": {"name": "r²SCAN, with Bader's analysis of the density", "program": "our DFT code", "known_error": "In our tests on over 100 crystals, our DFT code's and VASP's mean charges of an element differed by 0.01 e in the median, and by about 0.3 e at most, in perchlorates, where our DFT code's match a calculation with all the electrons."}, "notes": ["A Bader charge is not an oxidation state: in a salt it's usually smaller, and in an alloy it also counts how the atoms share the space.", "Our own script averages the atoms' charges, and gives any maximum of the density on a bond between two like atoms of a non-metal or metalloid to those atoms.", "Electrons between the atoms, as in an electride, count as an atom's unless the density has a maximum there.", "The values leave out spin–orbit coupling.", "The remaining notes are on the crystal's structure and ground state.", "r²SCAN puts the magnetic metals Cr, Fe and Co too low in energy beside many of their compounds, so one that has been made can seem unstable, most of all where that element is among its competing phases.", "r²SCAN can give a metal moments that are too large, or that the real one lacks, and can choose the wrong order."], "caution": "The crystal's structure or ground state is in some doubt; see the notes after the results.", "values": {"mean_charges_e": {"Mn": 0.84, "Co": 0.07, "Pt": -1.29, "Zn": 0.39}, "mean_basin_volumes_Å3": {"Mn": 10.4, "Co": 12.4, "Pt": 20.3, "Zn": 11.1}}, "structure": {"cell": {"a": 6.006}, "sites": [["Mn", "4a", 0, 0, 0], ["Co", "4c", 0.25, 0.25, 0.25], ["Pt", "4d", 0.75, 0.75, 0.75], ["Zn", "4b", 0.5, 0.5, 0.5]], "relaxed_in": "r²SCAN", "starting_structure": "a calculated one from the Open Quantum Materials Database"}, "ground_state": {"method": "r²SCAN", "program": "our DFT code", "energy_above_hull_meV_per_atom": 71, "magnetic_order": "antiferromagnetic"}, "notes_on_the_results": {"notes": ["The remaining notes are on the crystal's structure and ground state.", "In its magnetic order, a distortion strains the crystal by up to 0.4% and shifts atoms by up to 0.02 Å, which is averaged out in the structure that is given."]}, "run_times": {"this_property": ["Our DFT code, r²SCAN single point with Bader charges (8 atoms, 2,048 k-points, spin-polarised): 55 s on 16 vCPUs (AMD EPYC)."]}}